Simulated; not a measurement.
{"formula": "DyMn2O5", "space_group": "Pbam", "property": "electric field gradients and quadrupole couplings", "method": {"name": "r²SCAN+U (U = 1.7 eV on Mn)", "program": "our DFT code", "known_error": "In our tests on 74 crystals, none a known magnet or with a U, 83 quadrupole couplings lay typically 10% from the measured ones, but small ones can be far off, and in four salts with nearly degenerate d orbitals Fe's Mössbauer splittings were mostly 1.6 to 3 times too large."}, "notes": ["The gradients are for atoms at rest. Vzz is the tensor's principal value of largest size. A coupling is the size of eQVzz/h, for the isotope's tabulated quadrupole moment Q (Stone, IAEA, INDC(NDS)-0833, 2021). A site's number counts its element's sites in the structure's order.", "Any hyperfine field from the 4f moments of Dy is left out.", "The remaining notes are on the crystal's structure and ground state.", "Dy is calculated as trivalent, with its 4f electrons held in the core, so their moment and levels are left out. Its PAW file is pslibrary's, regenerated with an added f projector that was set by agreement with VASP.", "In our tests on oxides, the gap in r²SCAN with a U missed measured ones by 0.5 eV on average, and was about as often too wide as too narrow.", "r²SCAN+U can choose the wrong magnetic order, or give one to a crystal that really has none."], "caution": "Some of these results are doubtful; see the notes after them.", "values": {"sites": {"Dy": {"Vzz_1e21_V_per_m2": null}, "Mn1": {"Vzz_1e21_V_per_m2": 1.13, "asymmetry": 0.93, "Vzz_axis": "at 47° to its shortest bond (to O)", "isotope": "55Mn", "quadrupole_coupling_size_MHz": 8.99, "highest_NQR_line_MHz": 2.41}, "Mn2": {"Vzz_1e21_V_per_m2": 1.09, "asymmetry": 0.5, "Vzz_axis": "at 51° to its shortest bond (to O)", "isotope": "55Mn", "quadrupole_coupling_size_MHz": 8.7, "highest_NQR_line_MHz": 2.5}, "O1": {"Vzz_1e21_V_per_m2": -3.89, "asymmetry": 0.03, "isotope": "17O", "quadrupole_coupling_size_MHz": 2.41, "highest_NQR_line_MHz": 0.723}, "O2": {"Vzz_1e21_V_per_m2": -5.03, "asymmetry": 0.74, "isotope": "17O", "quadrupole_coupling_size_MHz": 3.12, "highest_NQR_line_MHz": 0.86}, "O3": {"Vzz_1e21_V_per_m2": -9.82, "asymmetry": 0.0, "isotope": "17O", "quadrupole_coupling_size_MHz": 6.08, "highest_NQR_line_MHz": 1.82}, "O4": {"Vzz_1e21_V_per_m2": 5.62, "asymmetry": 0.54, "isotope": "17O", "quadrupole_coupling_size_MHz": 3.48, "highest_NQR_line_MHz": 0.991}}}, "structure": {"cell": {"a": 7.243, "b": 8.485, "c": 5.684}, "sites": [["Dy", "4g", 0.1369, 0.3287, 0], ["Mn", "4e", 0, 0, 0.2546], ["Mn", "4h", 0.0869, 0.6509, 0.5], ["O", "4f", 0, 0.5, 0.271], ["O", "4g", 0.163, 0.056, 0], ["O", "4h", 0.1513, 0.0676, 0.5], ["O", "8i", 0.1055, 0.7939, 0.2423]], "relaxed_in": "r²SCAN+U (U = 1.7 eV on Mn)", "starting_structure": "a calculated one from the Materials Project"}, "ground_state": {"method": "r²SCAN+U", "program": "our DFT code", "energy_above_hull_meV_per_atom": 0, "magnetic_order_without_4f_moments": "antiferromagnetic"}, "notes_on_the_results": {"notes": ["In 10²¹ V/m², Vzz comes out as +11.2 (asymmetry 0.42) at Dy. That isn't given as a value, since the 4f electrons are frozen as a round shell, which leaves out their own gradient.", "By Löwdin's projections, Mn1's d orbitals hold 4.98 electrons, and dxy + dx²−y² − (dxz + dyz)/2 − dz² is 0.00, with z along the axis of Vzz; Mn2's d orbitals hold 5.04 electrons, and dxy + dx²−y² − (dxz + dyz)/2 − dz² is +0.18, with z along the axis of Vzz. These counts move charge from anions to cations, so they compare only between sites with like neighbours, and to about 0.03 electron. A positive imbalance makes Vzz more positive, but uneven p orbitals, which aren't counted, often outweigh it.", "The gradients are those of the magnetic state, whose order, uneven filling of the orbitals or slight distortion can give a site a gradient or an asymmetry that the structure's symmetry forbids. Where it makes a site's atoms differ, the largest is given. Vzz runs from +0.93 to +1.09 at Mn2, from −5.03 to −4.85 at O2 and from −9.82 to −8.91 at O3. An NQR line leaves out the hyperfine field of that order, which would split it.", "Where the asymmetry is near 1, Vzz's sign and axis say little.", "The remaining notes are on the crystal's structure and ground state.", "The electrons with a U may settle in several states, and this is the lowest that a search found in this cell."]}, "run_times": {"this_property": ["Our DFT code, r²SCAN+U single point with electric field gradients (64 atoms, 64 k-points, spin-polarised): 5.4 min on 16 vCPUs (AMD EPYC).", "Our DFT code, r²SCAN+U single point (64 atoms, 64 k-points, spin-polarised): 7.0 min on 16 vCPUs (AMD EPYC).", "Together these used 3.3 vCPU-hours."]}}